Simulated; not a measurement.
{"formula": "CoCr3(PO4)6", "space_group": "P1", "property": "magnetic ground state among collinear orders", "method": {"name": "r²SCAN+U (U = 2.3 eV on Co and 1 eV on Cr)", "program": "dft", "known_error": "On oxides and halides with a U in our tests, it told rightly whether a magnet has a net moment or is an antiferromagnet in 158 of 184, missed measured ordered moments by 0.3 μB on average, and gave an order to 10 of 11 that really have none. Its competing phases and elements may have used any of our builds. Put on one zero, their energies agreed within 0.13 meV per atom in nine of ten, but about one magnetic run in fifty ended in another state."}, "notes": ["The moments are spins alone, and a site's is that within a sphere whose radius is about 0.4 of its atom's shortest bond.", "A label such as Cr2 counts that element's sites, in the structure's order.", "The polarisation is averaged over about 0.1 eV.", "With a U, an order of the d orbitals can distort a crystal far more than it really does."], "caution": "Some of these results are doubtful; see the notes after them.", "values": {"magnetic_order": "ferromagnetic", "kind_of_order_is_decided_in_this_method": false, "net_moment_μB_per_formula_unit": 7.0, "magnetisation_T": 0.2, "site_moments_μB": {"Co": 2.98, "Cr2": 1.34, "Cr1": 1.42, "Cr3": 1.68, "O18": -0.08, "O3": -0.1, "O22": -0.06, "O7": -0.09, "O15": -0.03, "O9": -0.11, "O2": 0.04, "O17": -0.08, "O24": -0.03, "O14": -0.06, "O5": -0.07, "O12": -0.08, "O16": -0.09, "O19": -0.04, "O10": -0.06, "O4": -0.12, "O6": -0.14, "O21": -0.1, "O20": -0.06, "O13": -0.06, "O11": -0.05, "O23": 0.1}, "spin_polarisation_at_fermi_level_percent": 100, "whole_band_gap_of_the_insulating_spin_eV": 1.86, "list_of_orders": [{"order": "parallel spins", "energy_meV_per_magnetic_atom": 0}, {"order": "spins opposed in none of the Cr1–Cr3 pairs at 4.64 Å, none of the Co–Cr2 pairs at 4.69 Å, all of the Co–Cr3 pairs at 4.80 Å, all at 4.82 Å and all at 4.90 Å", "energy_meV_per_magnetic_atom": 30}, {"order": "spins opposed in all of the Cr1–Cr3 pairs at 4.64 Å, none of the Co–Cr2 pairs at 4.69 Å, none of the Co–Cr3 pairs at 4.80 Å, none at 4.82 Å and none at 4.90 Å", "energy_meV_per_magnetic_atom": 30}, {"order": "Co opposed to Cr (spins opposed in none of the Cr1–Cr3 pairs at 4.64 Å, all of the Co–Cr2 pairs at 4.69 Å, all of the Co–Cr3 pairs at 4.80 Å, all at 4.82 Å and all at 4.90 Å)", "energy_meV_per_magnetic_atom": 32}]}, "structure": {"cell": {"a": 8.197, "b": 8.204, "c": 8.567, "alpha": 90.14, "beta": 118.36, "gamma": 119.88}, "sites": [["Co", "1a", 0, 0, 0], ["Cr", "1a", 0.0093, 0.5026, 0.51], ["Cr", "1a", 0.5593, 0.7746, 0.3453], ["Cr", "1a", 0.5721, 0.279, 0.8618], ["P", "1a", 0.0646, 0.8868, 0.6807], ["P", "1a", 0.0668, 0.667, 0.1789], ["P", "1a", 0.5027, 0.6069, 0.6816], ["P", "1a", 0.5063, 0.3911, 0.1766], ["P", "1a", 0.778, 0.1056, 0.1763], ["P", "1a", 0.7898, 0.1715, 0.6803], ["O", "1a", 0.0135, 0.8193, 0.1534], ["O", "1a", 0.0355, 0.8702, 0.8441], ["O", "1a", 0.1079, 0.6365, 0.3691], ["O", "1a", 0.1236, 0.738, 0.6648], ["O", "1a", 0.2578, 0.0908, 0.7107], ["O", "1a", 0.2755, 0.5256, 0.6616], ["O", "1a", 0.2867, 0.7397, 0.1901], ["O", "1a", 0.3297, 0.1908, 0.1617], ["O", "1a", 0.4546, 0.5449, 0.1992], ["O", "1a", 0.473, 0.6314, 0.4953], ["O", "1a", 0.5288, 0.4071, 0.0098], ["O", "1a", 0.56, 0.4537, 0.7208], ["O", "1a", 0.596, 0.1256, 0.0206], ["O", "1a", 0.6181, 0.1513, 0.7197], ["O", "1a", 0.652, 0.9031, 0.1965], ["O", "1a", 0.655, 0.005, 0.4973], ["O", "1a", 0.6677, 0.8015, 0.8374], ["O", "1a", 0.7327, 0.4651, 0.3564], ["O", "1a", 0.8523, 0.8313, 0.4969], ["O", "1a", 0.8892, 0.4675, 0.0243], ["O", "1a", 0.9021, 0.3726, 0.6494], ["O", "1a", 0.9031, 0.2626, 0.3604], ["O", "1a", 0.9503, 0.1289, 0.1382], ["O", "1a", 0.9804, 0.1681, 0.8363]], "relaxed_in": "r²SCAN+U (U = 2.3 eV on Co and 1 eV on Cr)", "starting_structure": "a calculated one from the Alexandria database"}, "ground_state": {"method": "r²SCAN+U", "program": "dft", "energy_above_hull_meV_per_atom": 108}, "notes_on_the_results": {"notes": ["By their coarse meshes of k-points, the list's energies can be several meV off.", "The crystal's relaxation began in space group R3 with 34 atoms in the primitive cell, and didn't keep that symmetry.", "This is the lowest state found from 43 collinear starts. The list's distances and energies, per Co or Cr atom, are from rougher runs with fewer k-points, on the structure relaxed from parallel spins. With the two compared states relaxed and with the full k-points, the best other state, with Co opposed to Cr, lies 9.5 meV per Co or Cr atom higher. The list leaves out further states, from +32 up.", "The best other state, which lay at +32 meV per Co or Cr atom in the rougher runs, has relaxed into a structure that differs from the ground state's by a strain of up to 0.7% and shifts of up to 0.14 Å. A start with parallel spins that is relaxed from there reaches no clearly lower form.", "The electrons with a U may settle in several states, and this is the lowest that a search found in this cell. The orbitals with a U have less symmetry than the starting structure, and the atoms were free to follow.", "It is a half-metal, with its gap in the minority spin.", "The crystal comes out as a metal with its U, which suits insulators: a U favours moments, and an order of charges or orbitals that would open a gap can be missed."]}}